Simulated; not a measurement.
{"formula": "Sn6TeSe5", "space_group": "C2/m", "property": "Mössbauer parameters", "of": {"nucleus": "119Sn"}, "method": {"name": "r²SCAN+rVV10", "program": "dft", "known_error": "These runs use's own PAW data, which differ from the ground state's."}, "notes": ["The parameters are for atoms at rest. Velocities are for the γ ray of 23.87 keV. The splitting has the sign of eQVzz, for the excited level's tabulated quadrupole moment Q of −132 mb (Stone, IAEA, INDC(NDS)-0833, 2021). A site's number counts its element's sites in the structure's order.", "The isomer shift is against CaSnO₃ or SnO₂, from the density at the nucleus by a straight line that is fitted to the measured shifts of 27 sites. How well it ranks similar crystals hasn't been tested.", "Spin–orbit coupling is left out, which can move the gradients at and beside Sn and Te. In our tests it moved some heavy elements' by next to nothing, and Bi's in Bi₂Se₃ by over half.", "The remaining notes are on the crystal's structure and ground state.", "The ground state's two gaps alone don't show whether spin–orbit coupling has inverted the bands."], "caution": "The crystal's structure or ground state is in some doubt; see the notes after the results.", "values": {"sites": {"Sn1": {"isomer_shift_mm_per_s": 3.63, "quadrupole_splitting_mm_per_s": 0.36, "Vzz_1e21_V_per_m2": -4.37, "asymmetry": 0.1, "Vzz_axis": "along its bonds to Se and Te"}, "Sn2": {"isomer_shift_mm_per_s": 3.66, "quadrupole_splitting_mm_per_s": 0.31, "Vzz_1e21_V_per_m2": -3.62, "asymmetry": 0.4, "Vzz_axis": "along its bonds to Se and Te"}}, "mean_isomer_shift_mm_per_s": 3.65}, "structure": {"cell": {"a": 7.384, "b": 12.852, "c": 7.402, "beta": 109.66}, "sites": [["Sn", "4i", 0.2566, 0, 0.7407], ["Sn", "8j", 0.2433, 0.328, 0.7463], ["Te", "2a", 0, 0, 0], ["Se", "2d", 0, 0.5, 0.5], ["Se", "4g", 0, 0.3306, 0], ["Se", "4h", 0, 0.1602, 0.5]], "relaxed_in": "r²SCAN+rVV10", "starting_structure": "a calculated one from the Alexandria database"}, "ground_state": {"method": "r²SCAN+rVV10", "program": "dft", "energy_above_hull_meV_per_atom": 44, "magnetic_order": "none"}, "notes_on_the_results": {"notes": ["By Löwdin's projections in the DFT code, Sn1's valence shell holds 1.87 s and 1.80 p electrons, of which the p orbital along the axis of Vzz holds 0.63 electrons, and the two across it 0.59 each on average; Sn2's valence shell holds 1.88 s and 1.79 p electrons, of which the p orbital along the axis of Vzz holds 0.62 electrons, and the two across it 0.58 each on average. These counts move charge from anions to cations, so they compare only between sites with like neighbours, and to about 0.03 electron. In our tests an imbalance of under 0.2 electron followed the gradient poorly. In a few test crystals an s electron was worth about +3.6 mm/s of shift, and a p electron −0.4.", "The remaining notes are on the crystal's structure and ground state.", "The ground state's bands, in r²SCAN+rVV10, touch or overlap only slightly, and that functional can close a real gap."]}, "run_times": {"this_property": ["r²SCAN+rVV10 single point with electric field gradients (12 atoms, 576 k-points): 30 s on 16 vCPUs (Intel Xeon).", "r²SCAN+rVV10 single point with electric field gradients on a coarser k-mesh as a check (12 atoms, 288 k-points): 2.4 min on 4 vCPUs (Intel Xeon).", "r²SCAN+rVV10 single point (12 atoms, 5×5×5 k-mesh): 12 s on 16 vCPUs (AMD EPYC).", "Together these used 21 vCPU-minutes."]}}